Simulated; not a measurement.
{"formula": "YbBi2O4Br", "space_group": "P4/mmm", "property": "lattice thermal conductivity", "of": {"temperature_K": 600}, "method": {"name": "the phonons' Boltzmann equation with three-phonon, four-phonon and isotope scattering but none by spins, and wave-like tunnelling between branches, on forces from r²SCAN", "program": "The DFT code, phono3py 4.13 and FourPhonon 1.3, with our own scripts for the force constants", "known_error": "In our test of r²SCAN near 300 K on 7 crystals with such strongly damped phonons, it was typically a factor of 1.4 from the measured value, and mostly too low. None of those was a metal or a magnet, or held hydrogen."}, "notes": ["The conductivity is a mean over directions, for the perfect lattice as it is at 0 K, whether or not that survives to this temperature.", "The force constants were fitted to the forces in 48 randomly displaced supercells, with Born charges found by perturbation theory with PBEsol+U, on the crystal as relaxed in that, with a U of 5.4 eV on Yb.", "The strongest bonds set the cubic forces' share, which says little of a loosely held atom.", "The carriers' medians are weighted by the heat that each mode carries, and that of the free path needn't be the product of the other two. These medians follow whichever modes still carry the heat, so more scattering can raise them.", "The carriers' speed along a direction is only its part that way, and the figures that name no direction are of the mean.", "Branches are counted from the lowest at each wavevector.", "The phonons' mesh has 1,125 wavevectors, and a listed mode's share of the heat is that of all its equivalent wavevectors together. The modes nearest Γ also stand for the longer waves that the mesh misses, so their shares, and those of the lowest frequencies, depend on the mesh. The four-phonon rates are sampled at random, so the lifetime and share of a mode that is scattered mostly that way can be far off.", "Tunnelling between branches is in the conductivity, and is left out of the shares of the heat and of the medians.", "The heat capacity and the diffusivity too are the vibrations' alone.", "Wavevectors q are in the reciprocal axes of the conventional cell.", "The vibrations are calculated without spin–orbit coupling, which can shift them with such heavy atoms.", "The remaining notes are on the crystal's structure and ground state.", "r²SCAN binds trivalent Yb too weakly, by about 0.6 eV for each Yb atom beyond its usual error, and divalent YbCl₂ by 0.4, in our tests against measurement. It also puts Yb's filled 4f levels too high, which narrows the gap of a compound of divalent Yb or closes it.", "Beside the open 4f shell of trivalent Ce, Eu or Yb, the gap in r²SCAN usually opens at the 4f levels, and was 4 to 8 times too narrow in our tests on five oxides.", "r²SCAN can choose the wrong magnetic order, or give one to a crystal that really has none."], "caution": "Some of these results are doubtful; see the notes after them.", "values": {"conductivity_W_per_m_K": 3.3, "conductivity_by_axis_W_per_m_K": {"a": 4.6, "b": 4.6, "c": 0.82}, "isotopically_pure_conductivity_W_per_m_K": 3.4, "conductivity_in_100_nm_grains_W_per_m_K": 2.8, "conductivity_by_axis_within_one_100_nm_grain_W_per_m_K": {"a": 3.9, "b": 3.9, "c": 0.61}, "frequency_below_which_heat_is_carried_in_100_nm_grains_cm-1": {"50%": 67, "90%": 334}, "percent_of_heat_by_the_lowest_three_branches_in_100_nm_grains": 56, "lattice_thermal_diffusivity_mm2_per_s": 1.4, "isochoric_heat_capacity_MJ_per_m3_K": 2.32, "heat_carriers": {"median_free_path_nm": 13, "median_speed_km_per_s": 2.1, "median_lifetime_ps": 6.4, "percent_of_heat_capacity_that_carries_half_the_heat": 2.6}, "heat_carriers_along_the_best_direction": {"median_speed_km_per_s": 2.0, "median_lifetime_ps": 5.9, "percent_of_heat_capacity_that_carries_half_the_heat": 1.7}, "heat_carriers_along_the_worst_direction": {"median_speed_km_per_s": 1.5, "median_lifetime_ps": 19, "percent_of_heat_capacity_that_carries_half_the_heat": 0.12}, "frequency_below_which_heat_is_carried_cm-1": {"50%": 58, "90%": 322}, "percent_of_heat_by_frequency_cm-1": {"0 to 50": 44, "50 to 100": 31, "100 to 150": 8, "150 to 200": 1, "200 to 250": 1, "250 to 300": 3, "300 to 350": 6, "350 to 400": 3, "over 400": 4}, "percent_of_heat_by_branch": {"1": 18, "2": 26, "3": 19, "4": 4, "5": 3, "6": 3, "7 to 24": 27}, "modes_that_carry_the_most_heat": [{"branch": 2, "at": "q = (1/15, 0, 0)", "equivalent_wavevectors": 4, "frequency_cm-1": 18, "speed_km_per_s": 3.0, "lifetime_ps": 55, "percent_of_heat": 2.9}, {"branch": 3, "at": "q = (1/15, 1/15, 1/5)", "equivalent_wavevectors": 8, "frequency_cm-1": 43, "speed_km_per_s": 4.0, "lifetime_ps": 15, "percent_of_heat": 2.5}, {"branch": 3, "at": "q = (1/15, 0, 0)", "equivalent_wavevectors": 4, "frequency_cm-1": 25, "speed_km_per_s": 4.3, "lifetime_ps": 21, "percent_of_heat": 2.2}, {"branch": 1, "at": "q = (1/15, 0, 1/5)", "equivalent_wavevectors": 8, "frequency_cm-1": 20, "speed_km_per_s": 2.0, "lifetime_ps": 42, "percent_of_heat": 2.0}, {"branch": 2, "at": "q = (2/15, 1/15, 1/5)", "equivalent_wavevectors": 16, "frequency_cm-1": 33, "speed_km_per_s": 2.6, "lifetime_ps": 17, "percent_of_heat": 2.0}, {"branch": 3, "at": "q = (1/15, 1/15, 0)", "equivalent_wavevectors": 4, "frequency_cm-1": 40, "speed_km_per_s": 4.5, "lifetime_ps": 17, "percent_of_heat": 1.8}, {"branch": 3, "at": "q = (1/15, 0, 1/5)", "equivalent_wavevectors": 8, "frequency_cm-1": 31, "speed_km_per_s": 3.2, "lifetime_ps": 14, "percent_of_heat": 1.7}, {"branch": 2, "at": "q = (2/15, 1/15, 0)", "equivalent_wavevectors": 8, "frequency_cm-1": 31, "speed_km_per_s": 2.8, "lifetime_ps": 23, "percent_of_heat": 1.6}], "heat_capacity_weighted_anharmonic_linewidth_percent_of_frequency": 5.9, "cubic_forces_at_classical_thermal_displacements_percent_of_harmonic": 21, "four_phonon_percent_of_heat_carrying_phonons_scattering": 16, "tunnelling_percent_of_conductivity": 10}, "structure": {"cell": {"a": 3.853, "c": 9.241}, "sites": [["Yb", "1a", 0, 0, 0], ["Bi", "2h", 0.5, 0.5, 0.2667], ["O", "4i", 0, 0.5, 0.1462], ["Br", "1b", 0, 0, 0.5]], "relaxed_in": "r²SCAN", "starting_structure": "a measured one from the Crystallography Open Database"}, "ground_state": {"method": "r²SCAN", "program": "dft", "energy_above_hull_meV_per_atom": 0, "magnetic_order": "antiferromagnetic"}, "notes_on_the_results": {"notes": ["The forces are those of the antiferromagnetic state that was calculated, at 0 K. Its spins then have less symmetry than the crystal, so the fit averages the force constants over their domains, and misses the harmonic forces by 1.8%. Heat that the spins carry is left out, and so is their scattering of phonons. That scattering would lower the lattice's part, above all where the spins are disordered. In our test at 300 K, MnF₂, MnO and MnTe, and NiO and Fe₂O₃ with a U, came out at 0.7 to 1.4 times their measured conductivities, but Cr₂O₃ at 3.4 times.", "The conductivity would be 27% higher without four-phonon scattering, and 1% lower in the relaxation-time approximation.", "Our own correction for the longest sound waves, which phono3py's mesh samples poorly, gives 6% of the conductivity.", "The grains' walls are taken to scatter every phonon. The conductivity in grains includes 0.32 W/(m K) of tunnelling, which was calculated again with the walls' scattering added to the modes' widths. The values by axis within one grain include tunnelling.", "Tunnelling isn't calculated again for the mean values without four-phonon scattering and with one isotope of each element, but is held at 0.32 W/(m K).", "By the fitted force constants, the lowest optical mode at Γ is 58 cm⁻¹, moving the atoms mostly perpendicular to c, with 95% of its kinetic energy on Bi; and the lowest mode of the waves that double the cell, at Z, is 25 cm⁻¹, moving the atoms mostly perpendicular to c, with 64% of its kinetic energy on Bi and 27% on Yb. Under 40 cm⁻¹ the fit can be off by tens of cm⁻¹, and can hide a weak instability. A mode can be low because its atoms are heavy, so these shares needn't show which atom is held most loosely.", "At 600 K its phonons are strongly damped. Heat then also shifts their frequencies, which is left out, and can change the value by a third or more.", "A separate calculation of its harmonic spectrum, by frozen waves, found no imaginary mode at its own wavevectors."]}, "run_times": {"this_property": ["Drawing of randomly displaced supercells: 2 s on 4 vCPUs (AMD EPYC).", "r²SCAN single point, 52 runs (spin-polarised): from 21 s (48 atoms, 2×2×2 k-mesh) to 2.1 min (80 atoms, 18 k-points) on 16 vCPUs (AMD EPYC), summing to 41 min.", "PBEsol+U single point, 4 runs (16 atoms, spin-polarised): from 11 s (24 k-points, light settings) to 22 s (40 k-points) on 4 vCPUs (AMD EPYC), summing to 66 s.", "PBEsol+U search for the lowest filling of the orbitals, 2 runs (16 atoms, 8 k-points, spin-polarised, light settings): 8 to 32 s each on 4 vCPUs (AMD EPYC).", "PBEsol+U relaxation (16 atoms, 40 k-points, spin-polarised, 6 steps): 66 s on 4 vCPUs (AMD EPYC).", "PBEsol+U relaxation (16 atoms, 160 k-points, spin-polarised, 2 steps): 28 s on 16 vCPUs (AMD EPYC).", "PBEsol+U single point with band energies, 2 runs (16 atoms, 160 k-points, spin-polarised): 19 s (bands at 24 k-points) and 27 s (bands at 64 k-points) on 16 vCPUs (AMD EPYC).", "PBEsol+U DFPT permittivity and Born charges with their ground state (16 atoms, 84 k-points, 504-point k-mesh for the field's response in a reduced basis, spin-polarised): 6.7 min on 16 vCPUs (AMD EPYC).", "phono3py and FourPhonon, phonon Boltzmann transport with three-phonon scattering and randomly sampled four-phonon processes, after a fit of force constants to given forces (8 atoms, 1,125 three-phonon q-points): 1.8 min on 16 vCPUs (AMD EPYC).", "Together these used 14 vCPU-hours."]}}